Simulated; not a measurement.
{"formula": "PbSe", "space_group": "Fm-3m", "property": "point defect", "of": {"defect": "N on Se's site"}, "method": {"name": "HSE06 supercell at one k-point, with the atoms held where r²SCAN+rVV10 left them after a search in PBEsol, and corrected for its size", "program": "VASP 6.6.1, with our DFT code for the band gap and the permittivities, and pydefect 0.10.1 for the correction", "known_error": "Only two deep acceptors' levels were checked, which were 0.06 and 0.13 eV deeper than measured."}, "notes": ["Charges from +3 to −1 were calculated, in a supercell of 54 atoms whose images lie 13.0 Å apart. There, at one mean-value k-point, away from Γ, VASP relaxed 22 defect structures with PBEsol, and then, with r²SCAN+rVV10, the best at each charge that the defect held. A relaxation stops, often at its first step in the second functional, once it is predicted to gain under 4 meV more in the first or 8 meV in the second, and that gain is counted. One that runs out of steps may have up to 50 meV left. The size correction (after Kumagai and Oba) uses a static permittivity of over 200.", "Only the nearest neighbours are listed, so longer bonds may be left out.", "A shallow level's depth isn't the hybrid's own, since the model takes its mass and permittivity from the study in r²SCAN.", "The remaining notes are on the crystal's structure and ground state.", "Without spin–orbit coupling, the gap in r²SCAN+rVV10 of a compound of Pb, Bi or Po can be far wider than the real one, as it is in PbTe and Bi₂Te₃.", "With spin–orbit coupling a gap in r²SCAN+rVV10 is usually too narrow, so it needn't be nearer the real one than the gap without."], "caution": "Some of these results are doubtful; see the notes after them.", "values": {"host_band_gap_eV": 0.72, "stable_charges": [0, -1], "transition_levels": [{"charges": "0/-1", "above_valence_band_eV": 0.0, "below_conduction_band_eV": 0.72, "kind": "shallow acceptor"}]}, "structure": {"cell": {"a": 6.14}, "sites": [["Pb", "4a", 0, 0, 0], ["Se", "4b", 0.5, 0.5, 0.5]], "relaxed_in": "r²SCAN+rVV10", "starting_structure": "a calculated one from the Materials Project"}, "ground_state": {"method": "r²SCAN+rVV10", "program": "our DFT code", "energy_above_hull_meV_per_atom": 0, "magnetic_order": "none"}, "notes_on_the_results": {"notes": ["VASP then ran HSE06 on two of the defect's structures and on the perfect cell, with the atoms held. Those are the states that were stable in r²SCAN or might become so, and the hybrid hasn't tested any other charge. The valence-band top is the perfect cell's highest level, moved by r²SCAN's step from its k-point to the true top, and the gap of 0.7 eV is HSE06's by our DFT code. Spin–orbit coupling is left out, and may narrow that gap by up to about 1 eV.", "As the Fermi level rises through the gap, the defect's charge goes from 0 to −1. (0/−1) is shallow: no deeper state of its hole was found, and a hydrogen-like model with a calculated band mass of 0.15 free-electron masses binds it by under 0.01 eV. No positive state was found to be stable in the gap.", "Counting from the valence-band top, the study from r²SCAN+rVV10's energies, in the same gap, has (0/−1) shallow, under 0.01 eV from the valence-band top by a hydrogen-like model.", "At a charge of −1, it has 4 Pb at 2.33 to 3.25 Å, where Se had 6 Pb at 3.07 Å (of which 2 Pb are now 3.29 Å away), and lies 0.4 Å off the site.", "In HSE06 some of the charge is in a band at a charge of 0, so that state is left out.", "These further numbers aren't settled. A state at a charge of 0 isn't counted, since some of the charge is in a band. If it is counted, then by HSE06's own states, at 0 and −1, (0/−1) lies 0.23 eV inside the valence band. The energy of so spread a hole depends on the cell. At its one k-point, the perfect crystal's highest filled level lies 0.33 eV below the valence-band top, and the hole gains up to 0.08 eV by exchange with itself.", "The remaining notes are on the crystal's structure and ground state.", "The crystal's relaxation began in space group Pnma with 8 atoms in the primitive cell, and ended within 0.03 Å of the higher symmetry of space group Fm-3m.", "An estimate puts this formula's other structure higher. It rests on a stored DFT result in our DFT code's r²SCAN+rVV10."]}, "run_times": {"this_property": ["Our DFT code, r²SCAN single point, 2 runs (2 atoms): 3 s (6×6×6 k-mesh) and 4 s (9×9×9 k-mesh) on 4 vCPUs (AMD EPYC).", "Our DFT code, r²SCAN single point with band energies, 3 runs (2 atoms, 7×7×7 k-mesh): from 3 s (bands at 73 k-points) to 4 s (bands at 4 k-points) on 4 vCPUs (AMD EPYC), summing to 10 s.", "Our DFT code, HSE06 single point (2 atoms, 6×6×6 k-mesh): 6 s on 16 vCPUs (AMD EPYC).", "Our DFT code, r²SCAN DFPT Γ-point phonons, permittivity and Born charges with their ground state (2 atoms, 9×9×9 k-mesh, further k-points of its own for the field's response): 20 s on 4 vCPUs (AMD EPYC).", "Our DFT code, r²SCAN DFPT Γ-point phonons with their ground state (2 atoms, 14×14×14 k-mesh): 7 s on 16 vCPUs (AMD EPYC).", "pydefect, finite-size charge corrections, 24 runs: 2 to 3 s each on 4 vCPUs (AMD EPYC), summing to 53 s.", "Its runs, timed or not, include those on the perfect crystal, and the semilocal search for the defect's structures."]}}